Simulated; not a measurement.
{"formula": "ScTi6Sn4", "space_group": "R-3m", "property": "Bader charges", "method": {"name": "r²SCAN, with Bader's analysis of the density", "program": "our DFT code", "known_error": "In our tests on over 100 crystals, our DFT code's and VASP's mean charges of an element differed by 0.01 e in the median, and by about 0.3 e at most, in perchlorates, where our DFT code's match a calculation with all the electrons."}, "notes": ["Sites are numbered by element in the order of the structure's list, and are given only where an element's atoms differ by 0.05 e or more.", "A Bader charge is not an oxidation state: in a salt it's usually smaller, and in an alloy it also counts how the atoms share the space.", "Our own script averages the atoms' charges, and gives any maximum of the density on a bond between two like atoms of a non-metal or metalloid to those atoms.", "Electrons between the atoms, as in an electride, count as an atom's unless the density has a maximum there.", "The values leave out spin–orbit coupling.", "The remaining notes are on the crystal's structure and ground state.", "r²SCAN can give a metal moments that are too large, or that the real one lacks, and can choose the wrong order."], "caution": "The crystal's structure or ground state is in some doubt; see the notes after the results.", "values": {"mean_charges_e": {"Sc": 1.49, "Ti": 0.84, "Sn": -1.63}, "charges_of_unlike_sites_e": {"Sn1": -1.87, "Sn2": -1.39}, "mean_basin_volumes_Å3": {"Sc": 13.1, "Ti": 13.7, "Sn": 30.4}}, "structure": {"cell": {"a": 5.772, "c": 22.576}, "sites": [["Sc", "3a", 0, 0, 0], ["Ti", "18h", 0.1618, 0.8382, 0.4384], ["Sn", "6c", 0, 0, 0.1257], ["Sn", "6c", 0, 0, 0.3321]], "relaxed_in": "r²SCAN", "starting_structure": "a calculated one from the Open Quantum Materials Database"}, "ground_state": {"method": "r²SCAN", "program": "our DFT code", "energy_above_hull_meV_per_atom": 0, "magnetic_order": "ferromagnetic", "kind_of_order_is_decided_in_this_method": false}, "notes_on_the_results": {"notes": ["The remaining notes are on the crystal's structure and ground state.", "The magnetic order is undecided, since the lowest states are too close to rank with confidence."]}, "run_times": {"this_property": ["Our DFT code, r²SCAN single point with Bader charges (11 atoms, 784 k-points, spin-polarised): 46 s on 16 vCPUs (AMD EPYC)."]}}